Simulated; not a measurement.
{"material": "amorphous Ga₀.₇Hf₀.₃O₁.₂N₀.₃ on GaN", "family": "amorphous insulators on GaN and silicon carbide", "design": {"channel": "GaN", "host": "Ga", "guest": "Hf", "share": 0.3, "nitrogen": 0.2}, "what": "one periodic stack of amorphous Ga₀.₇Hf₀.₃O₁.₂N₀.₃ and GaN(0001), with two interfaces", "formula": "Ga155Hf15H18N137O66", "method": "Quenched from the melt with the learned potential PET-MAD, and partly relaxed in r²SCAN with the channel's inner planes held. The barriers use this stack's line-up, HSE06 edges for the channel, and dielectric-dependent PBE0 edges for the vibrating glass. The channel is two mirrored halves, whose backs are capped with hydrogen and face each other across a gap.", "check_against_measurements": {"summary": "Barriers for holes were compared with 18 photoemission values from three groups, mostly of simple oxides on GaN. A change of insulator within one group's values was 0.63 eV off, against 1.03 eV for predicting no change, but among the metal oxides alone it was hardly better than predicting no change. Barriers for electrons failed the same check (1.6 eV off, no better than no change), and oxynitrides, the interface's own dipole and the other properties are unchecked.", "properties": {"barrier for holes": {"bar": "missed, with an error in a change of 0.63 eV, where 0.5 was allowed and predicting no change gives 1.03", "least_change_taken_as_resolved": "0.65 eV"}}, "failed": {"barrier for electrons": "an error in a change of 1.63 eV, against a bar of 0.50 and 1.60 for predicting no change"}}, "known_limit": "Against 12 measured cases on GaN and SiC, ten of this method's conduction edges were within about 0.8 eV, as often high as low. MgO's was about 3 eV too low, and that of an oxide of Al and Ti 1.5 eV too high. So a change in the barrier for electrons between insulators was no better than predicting none.", "caveats": ["By our own rule, a cell is partly crystallised if its cations' strongest Bragg peak is over half a perfect crystal's. Glassy ones have 0.15 to 0.4 of it, and some lie between.", "The hybrid's gaps of these glasses can miss those of real films by about 2 eV either way. Silica's is 9.9 eV against a measured 8.9 (Afanas'ev and Stesmans, 2000), and MgO's barriers on GaN are 2.3 eV for holes and 0.1 for electrons, against a measured 1.2 and 2.8 (Supardan and colleagues, 2019)."], "against_photoemission": "This very pair wasn't compared. In the check's Ga₂O₃ on GaN, the insulator's conduction edge over the channel's valence edge is 0.38 eV below one group's measured value, and the barrier for holes is within 0.1 eV of one group's measured value. Nitrogen moves the valence edge, and this design may miss by another amount.", "quench_ps": 13.8, "partly_crystallised": false, "strongest_bragg_peak_of_the_cations": 0.268, "barriers_ev": {"electrons": 0.368, "holes": 0.79}, "r2scan_gap_at_one_k_point_ev": 2.103, "largest_force_left_ev_angstrom": 0.029, "structure_from_learned_potential": {"lattice_angstrom": [[9.567, 5.524, 0.0], [-9.567, 5.524, 0.0], [0.0, 0.0, 46.846]], "sites_fractional": [["Ga", 0.9958, 0.496, 0.5988], ["Ga", 0.1634, 0.8318, 0.6008], ["Ga", 0.9943, 0.9965, 0.5987], ["Ga", 0.1615, 0.3319, 0.5994], ["Ga", 0.3261, 0.6663, 0.6019], ["Ga", 0.3286, 0.1663, 0.599], ["Ga", 0.4979, 0.4992, 0.5976], ["Ga", 0.6624, 0.8316, 0.5981], ["Ga", 0.4928, 0.9953, 0.5986], ["Ga", 0.6663, 0.3349, 0.5986], ["Ga", 0.8325, 0.6683, 0.5977], ["Ga", 0.8276, 0.1621, 0.5986], ["N", 0.1628, 0.6637, 0.5859], ["N", 0.3288, 0.9995, 0.5852], ["N", 0.1618, 0.1657, 0.586], ["N", 0.3289, 0.4997, 0.5867], ["N", 0.4928, 0.8283, 0.5854], ["N", 0.4973, 0.3327, 0.5849], ["N", 0.6645, 0.6668, 0.5846], ["N", 0.8287, 0.9969, 0.5849], ["N", 0.6625, 0.1645, 0.5855], ["N", 0.8325, 0.5008, 0.585], ["N", 0.9989, 0.8337, 0.5851], ["N", 0.9947, 0.3282, 0.5851], ["Ga", 0.1668, 0.6667, 0.5442], ["Ga", 0.3325, 0.9997, 0.5438], ["Ga", 0.1663, 0.1667, 0.5438], ["Ga", 0.3325, 0.5006, 0.5442], ["Ga", 0.4984, 0.8323, 0.5438], ["Ga", 0.4997, 0.333, 0.5434], ["Ga", 0.6668, 0.667, 0.5431], ["Ga", 0.8329, 0.9996, 0.5433], ["Ga", 0.6661, 0.1663, 0.5437], ["Ga", 0.8335, 0.5, 0.5434], ["Ga", 0.0007, 0.8335, 0.5436], ["Ga", 0.9993, 0.3326, 0.5435], ["N", 0.0, 0.5, 0.5298], ["N", 0.1667, 0.8333, 0.5298], ["N", 0.0, 0.0, 0.5298], ["N", 0.1667, 0.3333, 0.5298], ["N", 0.3333, 0.6667, 0.5298], ["N", 0.3333, 0.1667, 0.5298], ["N", 0.5, 0.5, 0.5298], ["N", 0.6667, 0.8333, 0.5298], ["N", 0.5, 0.0, 0.5298], ["N", 0.6667, 0.3333, 0.5298], ["N", 0.8333, 0.6667, 0.5298], ["N", 0.8333, 0.1667, 0.5298], ["Ga", 0.0, 0.5, 0.488], ["Ga", 0.1667, 0.8333, 0.488], ["Ga", 0.0, 0.0, 0.488], ["Ga", 0.1667, 0.3333, 0.488], ["Ga", 0.3333, 0.6667, 0.488], ["Ga", 0.3333, 0.1667, 0.488], ["Ga", 0.5, 0.5, 0.488], ["Ga", 0.6667, 0.8333, 0.488], ["Ga", 0.5, 0.0, 0.488], ["Ga", 0.6667, 0.3333, 0.488], ["Ga", 0.8333, 0.6667, 0.488], ["Ga", 0.8333, 0.1667, 0.488], ["N", 0.1667, 0.6667, 0.4744], ["N", 0.3333, 1.0, 0.4744], ["N", 0.1667, 0.1667, 0.4744], ["N", 0.3333, 0.5, 0.4744], ["N", 0.5, 0.8333, 0.4744], ["N", 0.5, 0.3333, 0.4744], ["N", 0.6667, 0.6667, 0.4744], ["N", 0.8333, 1.0, 0.4744], ["N", 0.6667, 0.1667, 0.4744], ["N", 0.8333, 0.5, 0.4744], ["N", 0.0, 0.8333, 0.4744], ["N", 1.0, 0.3333, 0.4744], ["Ga", 0.1667, 0.6667, 0.4326], ["Ga", 0.3333, 1.0, 0.4326], ["Ga", 0.1667, 0.1667, 0.4326], ["Ga", 0.3333, 0.5, 0.4326], ["Ga", 0.5, 0.8333, 0.4326], ["Ga", 0.5, 0.3333, 0.4326], ["Ga", 0.6667, 0.6667, 0.4326], ["Ga", 0.8333, 1.0, 0.4326], ["Ga", 0.6667, 0.1667, 0.4326], ["Ga", 0.8333, 0.5, 0.4326], ["Ga", 0.0, 0.8333, 0.4326], ["Ga", 1.0, 0.3333, 0.4326], ["N", 0.0, 0.5, 0.4189], ["N", 0.1667, 0.8333, 0.4189], ["N", 0.0, 0.0, 0.4189], ["N", 0.1667, 0.3333, 0.4189], ["N", 0.3333, 0.6667, 0.4189], ["N", 0.3333, 0.1667, 0.4189], ["N", 0.5, 0.5, 0.4189], ["N", 0.6667, 0.8333, 0.4189], ["N", 0.5, 0.0, 0.4189], ["N", 0.6667, 0.3333, 0.4189], ["N", 0.8333, 0.6667, 0.4189], ["N", 0.8333, 0.1667, 0.4189], ["Ga", 0.0, 0.5, 0.3772], ["Ga", 0.1667, 0.8333, 0.3772], ["Ga", 0.0, 0.0, 0.3772], ["Ga", 0.1667, 0.3333, 0.3772], ["Ga", 0.3333, 0.6667, 0.3772], ["Ga", 0.3333, 0.1667, 0.3772], ["Ga", 0.5, 0.5, 0.3772], ["Ga", 0.6667, 0.8333, 0.3772], ["Ga", 0.5, 0.0, 0.3772], ["Ga", 0.6667, 0.3333, 0.3772], ["Ga", 0.8333, 0.6667, 0.3772], ["Ga", 0.8333, 0.1667, 0.3772], ["N", 0.1667, 0.6667, 0.3635], ["N", 0.3333, 1.0, 0.3635], ["N", 0.1667, 0.1667, 0.3635], ["N", 0.3333, 0.5, 0.3635], ["N", 0.5, 0.8333, 0.3635], ["N", 0.5, 0.3333, 0.3635], ["N", 0.6667, 0.6667, 0.3635], ["N", 0.8333, 1.0, 0.3635], ["N", 0.6667, 0.1667, 0.3635], ["N", 0.8333, 0.5, 0.3635], ["N", 0.0, 0.8333, 0.3635], ["N", 1.0, 0.3333, 0.3635], ["H", 0.3333, 1.0, 0.3417], ["H", 0.1667, 0.1667, 0.3417], ["H", 0.3333, 0.5, 0.3417], ["H", 0.5, 0.8333, 0.3417], ["H", 0.6667, 0.6667, 0.3417], ["H", 0.6667, 0.1667, 0.3417], ["H", 0.8333, 0.5, 0.3417], ["H", 0.0, 0.8333, 0.3417], ["H", 1.0, 0.3333, 0.3417], ["Ga", 0.0028, 0.5025, 0.9989], ["Ga", 0.1665, 0.8331, 0.9996], ["Ga", 0.0037, 0.0032, 0.0013], ["Ga", 0.1634, 0.3321, 0.9993], ["Ga", 0.3382, 0.6682, 0.0005], ["Ga", 0.3336, 0.1683, 0.9992], ["Ga", 0.499, 0.5007, 0.0005], ["Ga", 0.672, 0.8412, 0.9976], ["Ga", 0.5029, 0.003, 0.9983], ["Ga", 0.6665, 0.335, 0.0028], ["Ga", 0.8306, 0.6638, 0.0033], ["Ga", 0.8325, 0.1709, 0.0005], ["N", 0.1698, 0.669, 0.0131], ["N", 0.3323, 0.9999, 0.0124], ["N", 0.168, 0.1698, 0.0142], ["N", 0.3317, 0.498, 0.0132], ["N", 0.5034, 0.8363, 0.0129], ["N", 0.4983, 0.3349, 0.0142], ["N", 0.6649, 0.6699, 0.0135], ["N", 0.8371, 0.0053, 0.0134], ["N", 0.6658, 0.1679, 0.0147], ["N", 0.8369, 0.5002, 0.0146], ["N", 0.0001, 0.8326, 0.0139], ["N", 0.0012, 0.3367, 0.0138], ["Ga", 0.167, 0.6669, 0.055], ["Ga", 0.3337, 0.0002, 0.0546], ["Ga", 0.1673, 0.1676, 0.0554], ["Ga", 0.3328, 0.4993, 0.0552], ["Ga", 0.5011, 0.8344, 0.0547], ["Ga", 0.4991, 0.3333, 0.0557], ["Ga", 0.6658, 0.6677, 0.0553], ["Ga", 0.8335, 0.0005, 0.0551], ["Ga", 0.6663, 0.166, 0.0557], ["Ga", 0.8346, 0.4996, 0.056], ["Ga", 0.0009, 0.8338, 0.0557], ["Ga", 0.0004, 0.3338, 0.0552], ["N", 0.0, 0.5, 0.0691], ["N", 0.1667, 0.8333, 0.0691], ["N", 0.0, 0.0, 0.0691], ["N", 0.1667, 0.3333, 0.0691], ["N", 0.3333, 0.6667, 0.0691], ["N", 0.3333, 0.1667, 0.0691], ["N", 0.5, 0.5, 0.0691], ["N", 0.6667, 0.8333, 0.0691], ["N", 0.5, 0.0, 0.0691], ["N", 0.6667, 0.3333, 0.0691], ["N", 0.8333, 0.6667, 0.0691], ["N", 0.8333, 0.1667, 0.0691], ["Ga", 0.0, 0.5, 0.1109], ["Ga", 0.1667, 0.8333, 0.1109], ["Ga", 0.0, 0.0, 0.1109], ["Ga", 0.1667, 0.3333, 0.1109], ["Ga", 0.3333, 0.6667, 0.1109], ["Ga", 0.3333, 0.1667, 0.1109], ["Ga", 0.5, 0.5, 0.1109], ["Ga", 0.6667, 0.8333, 0.1109], ["Ga", 0.5, 0.0, 0.1109], ["Ga", 0.6667, 0.3333, 0.1109], ["Ga", 0.8333, 0.6667, 0.1109], ["Ga", 0.8333, 0.1667, 0.1109], ["N", 0.1667, 0.6667, 0.1245], ["N", 0.3333, 1.0, 0.1245], ["N", 0.1667, 0.1667, 0.1245], ["N", 0.3333, 0.5, 0.1245], ["N", 0.5, 0.8333, 0.1245], ["N", 0.5, 0.3333, 0.1245], ["N", 0.6667, 0.6667, 0.1245], ["N", 0.8333, 1.0, 0.1245], ["N", 0.6667, 0.1667, 0.1245], ["N", 0.8333, 0.5, 0.1245], ["N", 0.0, 0.8333, 0.1245], ["N", 1.0, 0.3333, 0.1245], ["Ga", 0.1667, 0.6667, 0.1663], ["Ga", 0.3333, 1.0, 0.1663], ["Ga", 0.1667, 0.1667, 0.1663], ["Ga", 0.3333, 0.5, 0.1663], ["Ga", 0.5, 0.8333, 0.1663], ["Ga", 0.5, 0.3333, 0.1663], ["Ga", 0.6667, 0.6667, 0.1663], ["Ga", 0.8333, 1.0, 0.1663], ["Ga", 0.6667, 0.1667, 0.1663], ["Ga", 0.8333, 0.5, 0.1663], ["Ga", 0.0, 0.8333, 0.1663], ["Ga", 1.0, 0.3333, 0.1663], ["N", 0.0, 0.5, 0.18], ["N", 0.1667, 0.8333, 0.18], ["N", 0.0, 0.0, 0.18], ["N", 0.1667, 0.3333, 0.18], ["N", 0.3333, 0.6667, 0.18], ["N", 0.3333, 0.1667, 0.18], ["N", 0.5, 0.5, 0.18], ["N", 0.6667, 0.8333, 0.18], ["N", 0.5, 0.0, 0.18], ["N", 0.6667, 0.3333, 0.18], ["N", 0.8333, 0.6667, 0.18], ["N", 0.8333, 0.1667, 0.18], ["Ga", 0.0, 0.5, 0.2218], ["Ga", 0.1667, 0.8333, 0.2218], ["Ga", 0.0, 0.0, 0.2218], ["Ga", 0.1667, 0.3333, 0.2218], ["Ga", 0.3333, 0.6667, 0.2218], ["Ga", 0.3333, 0.1667, 0.2218], ["Ga", 0.5, 0.5, 0.2218], ["Ga", 0.6667, 0.8333, 0.2218], ["Ga", 0.5, 0.0, 0.2218], ["Ga", 0.6667, 0.3333, 0.2218], ["Ga", 0.8333, 0.6667, 0.2218], ["Ga", 0.8333, 0.1667, 0.2218], ["N", 0.1667, 0.6667, 0.2354], ["N", 0.3333, 1.0, 0.2354], ["N", 0.1667, 0.1667, 0.2354], ["N", 0.3333, 0.5, 0.2354], ["N", 0.5, 0.8333, 0.2354], ["N", 0.5, 0.3333, 0.2354], ["N", 0.6667, 0.6667, 0.2354], ["N", 0.8333, 1.0, 0.2354], ["N", 0.6667, 0.1667, 0.2354], ["N", 0.8333, 0.5, 0.2354], ["N", 0.0, 0.8333, 0.2354], ["N", 1.0, 0.3333, 0.2354], ["H", 0.3333, 1.0, 0.2572], ["H", 0.1667, 0.1667, 0.2572], ["H", 0.3333, 0.5, 0.2572], ["H", 0.5, 0.8333, 0.2572], ["H", 0.6667, 0.6667, 0.2572], ["H", 0.6667, 0.1667, 0.2572], ["H", 0.8333, 0.5, 0.2572], ["H", 0.0, 0.8333, 0.2572], ["H", 1.0, 0.3333, 0.2572], ["N", 0.9969, 0.0711, 0.857], ["O", 0.218, 0.0927, 0.7349], ["Ga", 0.4944, 0.669, 0.6537], ["O", 0.6565, 0.3326, 0.8549], ["Ga", 0.4735, 0.6489, 0.8406], ["Ga", 0.1994, 0.5364, 0.8074], ["Hf", 0.4902, 0.8269, 0.8872], ["O", 0.8251, 0.2084, 0.9623], ["N", 0.9217, 0.6892, 0.8084], ["O", 0.8198, 0.1343, 0.6391], ["Ga", 0.5112, 0.063, 0.7071], ["Ga", 0.7976, 0.9466, 0.9296], ["N", 0.6186, 0.9734, 0.6959], ["Ga", 0.0778, 0.9643, 0.8702], ["Hf", 0.8423, 0.9817, 0.769], ["O", 0.6827, 0.5078, 0.9069], ["Ga", 0.3272, 0.1056, 0.7638], ["Hf", 0.7324, 0.7032, 0.8891], ["O", 0.1771, 0.9032, 0.846], ["Ga", 0.6001, 0.1068, 0.7742], ["N", 0.3867, 0.5608, 0.8061], ["Hf", 0.8401, 0.3847, 0.6695], ["Ga", 0.6478, 0.9914, 0.6549], ["N", 0.665, 0.6982, 0.8478], ["Hf", 0.1317, 0.5036, 0.8728], ["Hf", 0.0327, 0.9928, 0.7176], ["O", 0.8481, 0.3259, 0.738], ["N", 0.4906, 0.9973, 0.6398], ["O", 0.9946, 0.3189, 0.8899], ["Ga", 0.5077, 0.7094, 0.7795], ["Ga", 0.0675, 0.7086, 0.7056], ["O", 0.0257, 0.9906, 0.9621], ["O", 0.8918, 0.0809, 0.8057], ["O", 0.1421, 0.3258, 0.6399], ["O", 0.6428, 0.8339, 0.6383], ["O", 0.3144, 0.1798, 0.9609], ["O", 0.6935, 0.821, 0.7953], ["Hf", 0.3565, 0.8963, 0.8306], ["Ga", 0.2021, 0.6834, 0.942], ["O", 0.9557, 0.1237, 0.9221], ["O", 0.9914, 0.1647, 0.7446], ["O", 0.3516, 0.1907, 0.6384], ["Ga", 0.1342, 0.3167, 0.7627], ["N", 0.6693, 0.3462, 0.6393], ["Ga", 0.6339, 0.8253, 0.7116], ["O", 0.5171, 0.1772, 0.9128], ["O", 0.1857, 0.249, 0.7969], ["O", 0.7049, 0.042, 0.7563], ["O", 0.9502, 0.2653, 0.6839], ["O", 0.5477, 0.6963, 0.7418], ["N", 0.5204, 0.8438, 0.8417], ["O", 0.3343, 0.6511, 0.961], ["O", 0.8715, 0.8282, 0.9195], ["O", 0.9634, 0.8977, 0.76], ["O", 0.2773, 0.805, 0.7036], ["Hf", 0.9801, 0.3369, 0.9345], ["Ga", 0.3823, 0.3939, 0.7922], ["Ga", 0.9771, 0.8146, 0.9485], ["O", 0.5989, 0.5134, 0.7972], ["Hf", 0.4389, 0.4973, 0.7173], ["O", 0.657, 0.3494, 0.9634], ["Ga", 0.9999, 0.1575, 0.6562], ["O", 0.1344, 0.7997, 0.9583], ["Ga", 0.7437, 0.6618, 0.8155], ["N", 0.7189, 0.9316, 0.8894], ["O", 0.0187, 0.5881, 0.8686], ["O", 0.5163, 0.0296, 0.9602], ["O", 0.2331, 0.9223, 0.7827], ["O", 0.4, 0.7923, 0.7762], ["O", 0.57, 0.6679, 0.689], ["Ga", 0.3114, 0.8568, 0.6597], ["O", 0.9251, 0.7774, 0.8695], ["O", 0.3249, 0.405, 0.7536], ["Ga", 0.9043, 0.3806, 0.7738], ["O", 0.6162, 0.4429, 0.7418], ["O", 0.2771, 0.4847, 0.6973], ["N", 0.3229, 0.6651, 0.6449], ["O", 0.0312, 0.5414, 0.6896], ["O", 0.7686, 0.1322, 0.8486], ["Ga", 0.5084, 0.1736, 0.6508], ["Hf", 0.1595, 0.49, 0.6663], ["Ga", 0.3569, 0.0072, 0.9051], ["N", 0.462, 0.3605, 0.692], ["Ga", 0.6648, 0.3295, 0.8928], ["O", 0.7862, 0.3066, 0.9171], ["N", 0.0902, 0.4509, 0.776], ["O", 0.7695, 0.5134, 0.6857], ["Hf", 0.3731, 0.5295, 0.9309], ["N", 0.7273, 0.2976, 0.7915], ["O", 0.0285, 0.5119, 0.9593], ["Ga", 0.6701, 0.5156, 0.6533], ["O", 0.4329, 0.2551, 0.7868], ["O", 0.8234, 0.9513, 0.7203], ["O", 0.5235, 0.0627, 0.8113], ["Hf", 0.2994, 0.8363, 0.7483], ["O", 0.114, 0.3911, 0.8367], ["O", 0.8261, 0.6523, 0.9633], ["Ga", 0.0329, 0.7964, 0.7782], ["N", 0.1525, 0.8281, 0.6404], ["Ga", 0.6263, 0.3857, 0.7777], ["Ga", 0.6808, 0.2196, 0.8312], ["Hf", 0.1775, 0.1699, 0.9348], ["O", 0.4227, 0.9664, 0.871], ["O", 0.2963, 0.3462, 0.9129], ["O", 0.2111, 0.6896, 0.8261], ["Hf", 0.7354, 0.9365, 0.8387], ["O", 0.3349, 0.8281, 0.9157], ["O", 0.9867, 0.4598, 0.6378], ["O", 0.1187, 0.1389, 0.6846], ["O", 0.1801, 0.5312, 0.917], ["Ga", 0.9961, 0.8316, 0.6548], ["O", 0.8293, 0.677, 0.6376], ["O", 0.0842, 0.7192, 0.7468], ["Hf", 0.8159, 0.1612, 0.7171], ["O", 0.3503, 0.6202, 0.8717], ["N", 0.0026, 0.8266, 0.6949], ["O", 0.5082, 0.5099, 0.9596], ["Ga", 0.6663, 0.5032, 0.9466], ["O", 0.98, 0.9898, 0.6387], ["O", 0.5385, 0.674, 0.9089], ["N", 0.6747, 0.2327, 0.6954], ["O", 0.3812, 0.071, 0.6824], ["O", 0.1412, 0.3174, 0.959], ["O", 0.5218, 0.5295, 0.6374], ["Ga", 0.0198, 0.7133, 0.8433], ["Ga", 0.6456, 0.1917, 0.9446], ["Ga", 0.307, 0.1998, 0.6777], ["O", 0.1932, 0.0249, 0.9041], ["Ga", 0.0607, 0.2031, 0.8269], ["O", 0.6879, 0.8696, 0.9595], ["Ga", 0.8951, 0.127, 0.8823], ["Ga", 0.6243, 0.3672, 0.708], ["N", 0.4556, 0.0529, 0.7464]]}, "structure_after_r2scan": {"lattice_angstrom": [[9.567, 5.524, 0.0], [-9.567, 5.524, 0.0], [0.0, 0.0, 46.846]], "sites_fractional": [["Ga", 0.9991, 0.4965, 0.5989], ["Ga", 0.1675, 0.8326, 0.6008], ["Ga", 0.9977, 0.9974, 0.5987], ["Ga", 0.1653, 0.3324, 0.5993], ["Ga", 0.3304, 0.6651, 0.6016], ["Ga", 0.3338, 0.1674, 0.5998], ["Ga", 0.5018, 0.499, 0.5975], ["Ga", 0.6654, 0.8327, 0.598], ["Ga", 0.496, 0.997, 0.5992], ["Ga", 0.6711, 0.3363, 0.5985], ["Ga", 0.836, 0.67, 0.5975], ["Ga", 0.8307, 0.1626, 0.5988], ["N", 0.1661, 0.6642, 0.586], ["N", 0.3324, 0.0007, 0.5854], ["N", 0.1664, 0.1662, 0.5863], ["N", 0.3327, 0.4986, 0.5862], ["N", 0.4962, 0.8303, 0.5855], ["N", 0.5012, 0.3328, 0.585], ["N", 0.6677, 0.6679, 0.5845], ["N", 0.8321, 0.9978, 0.5848], ["N", 0.666, 0.1652, 0.5856], ["N", 0.8368, 0.5027, 0.5848], ["N", 0.0026, 0.8351, 0.5851], ["N", 0.9978, 0.3286, 0.5851], ["Ga", 0.1671, 0.6667, 0.5443], ["Ga", 0.333, 0.0, 0.544], ["Ga", 0.1671, 0.1668, 0.544], ["Ga", 0.333, 0.5004, 0.544], ["Ga", 0.4987, 0.8326, 0.5439], ["Ga", 0.5, 0.3329, 0.5435], ["Ga", 0.667, 0.6672, 0.5431], ["Ga", 0.8332, 0.9998, 0.5433], ["Ga", 0.6664, 0.1662, 0.5438], ["Ga", 0.8341, 0.5004, 0.5434], ["Ga", 0.0011, 0.8338, 0.5436], ["Ga", 0.9996, 0.3326, 0.5436], ["N", 0.0, 0.5, 0.5298], ["N", 0.1667, 0.8333, 0.5298], ["N", 0.0, 0.0, 0.5298], ["N", 0.1667, 0.3333, 0.5298], ["N", 0.3333, 0.6667, 0.5298], ["N", 0.3333, 0.1667, 0.5298], ["N", 0.5, 0.5, 0.5298], ["N", 0.6667, 0.8333, 0.5298], ["N", 0.5, 0.0, 0.5298], ["N", 0.6667, 0.3333, 0.5298], ["N", 0.8333, 0.6667, 0.5298], ["N", 0.8333, 0.1667, 0.5298], ["Ga", 0.0, 0.5, 0.488], ["Ga", 0.1667, 0.8333, 0.488], ["Ga", 0.0, 0.0, 0.488], ["Ga", 0.1667, 0.3333, 0.488], ["Ga", 0.3333, 0.6667, 0.488], ["Ga", 0.3333, 0.1667, 0.488], ["Ga", 0.5, 0.5, 0.488], ["Ga", 0.6667, 0.8333, 0.488], ["Ga", 0.5, 0.0, 0.488], ["Ga", 0.6667, 0.3333, 0.488], ["Ga", 0.8333, 0.6667, 0.488], ["Ga", 0.8333, 0.1667, 0.488], ["N", 0.1667, 0.6667, 0.4744], ["N", 0.3333, 1.0, 0.4744], ["N", 0.1667, 0.1667, 0.4744], ["N", 0.3333, 0.5, 0.4744], ["N", 0.5, 0.8333, 0.4744], ["N", 0.5, 0.3333, 0.4744], ["N", 0.6667, 0.6667, 0.4744], ["N", 0.8333, 1.0, 0.4744], ["N", 0.6667, 0.1667, 0.4744], ["N", 0.8333, 0.5, 0.4744], ["N", 0.0, 0.8333, 0.4744], ["N", 1.0, 0.3333, 0.4744], ["Ga", 0.1667, 0.6667, 0.4326], ["Ga", 0.3333, 1.0, 0.4326], ["Ga", 0.1667, 0.1667, 0.4326], ["Ga", 0.3333, 0.5, 0.4326], ["Ga", 0.5, 0.8333, 0.4326], ["Ga", 0.5, 0.3333, 0.4326], ["Ga", 0.6667, 0.6667, 0.4326], ["Ga", 0.8333, 1.0, 0.4326], ["Ga", 0.6667, 0.1667, 0.4326], ["Ga", 0.8333, 0.5, 0.4326], ["Ga", 0.0, 0.8333, 0.4326], ["Ga", 1.0, 0.3333, 0.4326], ["N", 0.0, 0.5, 0.4189], ["N", 0.1667, 0.8333, 0.4189], ["N", 0.0, 0.0, 0.4189], ["N", 0.1667, 0.3333, 0.4189], ["N", 0.3333, 0.6667, 0.4189], ["N", 0.3333, 0.1667, 0.4189], ["N", 0.5, 0.5, 0.4189], ["N", 0.6667, 0.8333, 0.4189], ["N", 0.5, 0.0, 0.4189], ["N", 0.6667, 0.3333, 0.4189], ["N", 0.8333, 0.6667, 0.4189], ["N", 0.8333, 0.1667, 0.4189], ["Ga", 0.0, 0.5, 0.3772], ["Ga", 0.1667, 0.8333, 0.3772], ["Ga", 0.0, 0.0, 0.3772], ["Ga", 0.1667, 0.3333, 0.3772], ["Ga", 0.3333, 0.6667, 0.3772], ["Ga", 0.3333, 0.1667, 0.3772], ["Ga", 0.5, 0.5, 0.3772], ["Ga", 0.6667, 0.8333, 0.3772], ["Ga", 0.5, 0.0, 0.3772], ["Ga", 0.6667, 0.3333, 0.3772], ["Ga", 0.8333, 0.6667, 0.3772], ["Ga", 0.8333, 0.1667, 0.3772], ["N", 0.1667, 0.6667, 0.3635], ["N", 0.3333, 1.0, 0.3635], ["N", 0.1667, 0.1667, 0.3635], ["N", 0.3333, 0.5, 0.3635], ["N", 0.5, 0.8333, 0.3635], ["N", 0.5, 0.3333, 0.3635], ["N", 0.6667, 0.6667, 0.3635], ["N", 0.8333, 1.0, 0.3635], ["N", 0.6667, 0.1667, 0.3635], ["N", 0.8333, 0.5, 0.3635], ["N", 0.0, 0.8333, 0.3635], ["N", 1.0, 0.3333, 0.3635], ["H", 0.3333, 1.0, 0.3417], ["H", 0.1667, 0.1667, 0.3417], ["H", 0.3333, 0.5, 0.3417], ["H", 0.5, 0.8333, 0.3417], ["H", 0.6667, 0.6667, 0.3417], ["H", 0.6667, 0.1667, 0.3417], ["H", 0.8333, 0.5, 0.3417], ["H", 0.0, 0.8333, 0.3417], ["H", 1.0, 0.3333, 0.3417], ["Ga", 0.0022, 0.5017, 0.9987], ["Ga", 0.1661, 0.832, 0.9994], ["Ga", 0.003, 0.0022, 0.0011], ["Ga", 0.1622, 0.3308, 0.9991], ["Ga", 0.3376, 0.6672, 0.0004], ["Ga", 0.3328, 0.1679, 0.9991], ["Ga", 0.4985, 0.5003, 0.0003], ["Ga", 0.6714, 0.8405, 0.9975], ["Ga", 0.5021, 0.0025, 0.9983], ["Ga", 0.6657, 0.3342, 0.0026], ["Ga", 0.83, 0.6633, 0.003], ["Ga", 0.8318, 0.1705, 0.0003], ["N", 0.1693, 0.6681, 0.0131], ["N", 0.3316, 0.9994, 0.0124], ["N", 0.1673, 0.169, 0.0141], ["N", 0.3311, 0.497, 0.0131], ["N", 0.5029, 0.8357, 0.0128], ["N", 0.498, 0.3346, 0.0142], ["N", 0.6645, 0.6693, 0.0134], ["N", 0.8367, 0.0049, 0.0132], ["N", 0.6653, 0.1676, 0.0147], ["N", 0.8364, 0.4996, 0.0144], ["N", 0.9998, 0.8318, 0.0138], ["N", 0.0006, 0.3362, 0.0136], ["Ga", 0.1669, 0.6668, 0.055], ["Ga", 0.3335, 0.0001, 0.0546], ["Ga", 0.1671, 0.1676, 0.0553], ["Ga", 0.3326, 0.499, 0.0551], ["Ga", 0.501, 0.8343, 0.0546], ["Ga", 0.499, 0.3333, 0.0556], ["Ga", 0.6657, 0.6676, 0.0553], ["Ga", 0.8335, 0.0006, 0.055], ["Ga", 0.6663, 0.1661, 0.0557], ["Ga", 0.8345, 0.4995, 0.0558], ["Ga", 0.0008, 0.8336, 0.0556], ["Ga", 0.0002, 0.3338, 0.0551], ["N", 0.0, 0.5, 0.0691], ["N", 0.1667, 0.8333, 0.0691], ["N", 0.0, 0.0, 0.0691], ["N", 0.1667, 0.3333, 0.0691], ["N", 0.3333, 0.6667, 0.0691], ["N", 0.3333, 0.1667, 0.0691], ["N", 0.5, 0.5, 0.0691], ["N", 0.6667, 0.8333, 0.0691], ["N", 0.5, 0.0, 0.0691], ["N", 0.6667, 0.3333, 0.0691], ["N", 0.8333, 0.6667, 0.0691], ["N", 0.8333, 0.1667, 0.0691], ["Ga", 0.0, 0.5, 0.1109], ["Ga", 0.1667, 0.8333, 0.1109], ["Ga", 0.0, 0.0, 0.1109], ["Ga", 0.1667, 0.3333, 0.1109], ["Ga", 0.3333, 0.6667, 0.1109], ["Ga", 0.3333, 0.1667, 0.1109], ["Ga", 0.5, 0.5, 0.1109], ["Ga", 0.6667, 0.8333, 0.1109], ["Ga", 0.5, 0.0, 0.1109], ["Ga", 0.6667, 0.3333, 0.1109], ["Ga", 0.8333, 0.6667, 0.1109], ["Ga", 0.8333, 0.1667, 0.1109], ["N", 0.1667, 0.6667, 0.1245], ["N", 0.3333, 1.0, 0.1245], ["N", 0.1667, 0.1667, 0.1245], ["N", 0.3333, 0.5, 0.1245], ["N", 0.5, 0.8333, 0.1245], ["N", 0.5, 0.3333, 0.1245], ["N", 0.6667, 0.6667, 0.1245], ["N", 0.8333, 1.0, 0.1245], ["N", 0.6667, 0.1667, 0.1245], ["N", 0.8333, 0.5, 0.1245], ["N", 0.0, 0.8333, 0.1245], ["N", 1.0, 0.3333, 0.1245], ["Ga", 0.1667, 0.6667, 0.1663], ["Ga", 0.3333, 1.0, 0.1663], ["Ga", 0.1667, 0.1667, 0.1663], ["Ga", 0.3333, 0.5, 0.1663], ["Ga", 0.5, 0.8333, 0.1663], ["Ga", 0.5, 0.3333, 0.1663], ["Ga", 0.6667, 0.6667, 0.1663], ["Ga", 0.8333, 1.0, 0.1663], ["Ga", 0.6667, 0.1667, 0.1663], ["Ga", 0.8333, 0.5, 0.1663], ["Ga", 0.0, 0.8333, 0.1663], ["Ga", 1.0, 0.3333, 0.1663], ["N", 0.0, 0.5, 0.18], ["N", 0.1667, 0.8333, 0.18], ["N", 0.0, 0.0, 0.18], ["N", 0.1667, 0.3333, 0.18], ["N", 0.3333, 0.6667, 0.18], ["N", 0.3333, 0.1667, 0.18], ["N", 0.5, 0.5, 0.18], ["N", 0.6667, 0.8333, 0.18], ["N", 0.5, 0.0, 0.18], ["N", 0.6667, 0.3333, 0.18], ["N", 0.8333, 0.6667, 0.18], ["N", 0.8333, 0.1667, 0.18], ["Ga", 0.0, 0.5, 0.2218], ["Ga", 0.1667, 0.8333, 0.2218], ["Ga", 0.0, 0.0, 0.2218], ["Ga", 0.1667, 0.3333, 0.2218], ["Ga", 0.3333, 0.6667, 0.2218], ["Ga", 0.3333, 0.1667, 0.2218], ["Ga", 0.5, 0.5, 0.2218], ["Ga", 0.6667, 0.8333, 0.2218], ["Ga", 0.5, 0.0, 0.2218], ["Ga", 0.6667, 0.3333, 0.2218], ["Ga", 0.8333, 0.6667, 0.2218], ["Ga", 0.8333, 0.1667, 0.2218], ["N", 0.1667, 0.6667, 0.2354], ["N", 0.3333, 1.0, 0.2354], ["N", 0.1667, 0.1667, 0.2354], ["N", 0.3333, 0.5, 0.2354], ["N", 0.5, 0.8333, 0.2354], ["N", 0.5, 0.3333, 0.2354], ["N", 0.6667, 0.6667, 0.2354], ["N", 0.8333, 1.0, 0.2354], ["N", 0.6667, 0.1667, 0.2354], ["N", 0.8333, 0.5, 0.2354], ["N", 0.0, 0.8333, 0.2354], ["N", 1.0, 0.3333, 0.2354], ["H", 0.3333, 1.0, 0.2572], ["H", 0.1667, 0.1667, 0.2572], ["H", 0.3333, 0.5, 0.2572], ["H", 0.5, 0.8333, 0.2572], ["H", 0.6667, 0.6667, 0.2572], ["H", 0.6667, 0.1667, 0.2572], ["H", 0.8333, 0.5, 0.2572], ["H", 0.0, 0.8333, 0.2572], ["H", 1.0, 0.3333, 0.2572], ["N", 0.998, 0.0688, 0.8568], ["O", 0.2204, 0.0846, 0.7359], ["Ga", 0.4999, 0.6642, 0.653], ["O", 0.6587, 0.3301, 0.8547], ["Ga", 0.4763, 0.6471, 0.8405], ["Ga", 0.2025, 0.5338, 0.807], ["Hf", 0.4905, 0.8255, 0.8865], ["O", 0.8232, 0.2045, 0.962], ["N", 0.924, 0.6853, 0.8084], ["O", 0.8222, 0.132, 0.639], ["Ga", 0.5163, 0.0601, 0.7079], ["Ga", 0.7982, 0.9441, 0.9296], ["N", 0.6224, 0.9701, 0.6961], ["Ga", 0.0781, 0.9613, 0.8697], ["Hf", 0.8437, 0.9772, 0.7692], ["O", 0.6822, 0.5054, 0.9067], ["Ga", 0.3316, 0.1021, 0.7647], ["Hf", 0.7328, 0.7016, 0.8893], ["O", 0.1779, 0.9014, 0.8456], ["Ga", 0.6049, 0.1061, 0.7743], ["N", 0.3897, 0.5587, 0.8058], ["Hf", 0.85, 0.387, 0.6702], ["Ga", 0.6498, 0.9883, 0.6551], ["N", 0.6669, 0.695, 0.8477], ["Hf", 0.133, 0.5005, 0.8725], ["Hf", 0.0379, 0.9929, 0.7181], ["O", 0.8482, 0.3227, 0.7367], ["N", 0.4964, 0.0026, 0.6404], ["O", 0.995, 0.3161, 0.8898], ["Ga", 0.5104, 0.7046, 0.7794], ["Ga", 0.0704, 0.7074, 0.7059], ["O", 0.0264, 0.9886, 0.9621], ["O", 0.8959, 0.0796, 0.8053], ["O", 0.1458, 0.3233, 0.6397], ["O", 0.6462, 0.8325, 0.6381], ["O", 0.3144, 0.1793, 0.9608], ["O", 0.6942, 0.8211, 0.7953], ["Hf", 0.3569, 0.8941, 0.8299], ["Ga", 0.2009, 0.68, 0.9416], ["O", 0.9565, 0.1208, 0.922], ["O", 0.9951, 0.1626, 0.7442], ["O", 0.3633, 0.1906, 0.6391], ["Ga", 0.1388, 0.3136, 0.7627], ["N", 0.6826, 0.3528, 0.639], ["Ga", 0.6379, 0.8213, 0.7117], ["O", 0.5158, 0.1738, 0.9124], ["O", 0.19, 0.2472, 0.7969], ["O", 0.7094, 0.0414, 0.7563], ["O", 0.9514, 0.2611, 0.684], ["O", 0.5539, 0.6918, 0.7419], ["N", 0.5216, 0.8417, 0.8415], ["O", 0.3329, 0.6485, 0.9609], ["O", 0.8739, 0.8273, 0.9193], ["O", 0.966, 0.8951, 0.7603], ["O", 0.2816, 0.8076, 0.7041], ["Hf", 0.9788, 0.3335, 0.9342], ["Ga", 0.387, 0.3924, 0.7923], ["Ga", 0.9781, 0.8131, 0.9482], ["O", 0.6025, 0.51, 0.7977], ["Hf", 0.4408, 0.4954, 0.717], ["O", 0.6559, 0.3474, 0.9632], ["Ga", 0.0036, 0.1574, 0.6564], ["O", 0.1338, 0.7966, 0.9583], ["Ga", 0.7467, 0.6565, 0.8163], ["N", 0.7203, 0.9288, 0.8894], ["O", 0.0198, 0.5845, 0.8683], ["O", 0.5153, 0.028, 0.9602], ["O", 0.2372, 0.9186, 0.7836], ["O", 0.4026, 0.7865, 0.775], ["O", 0.5727, 0.6651, 0.6886], ["Ga", 0.3147, 0.8903, 0.6621], ["O", 0.9261, 0.7747, 0.8693], ["O", 0.3298, 0.403, 0.7535], ["Ga", 0.9077, 0.3779, 0.7725], ["O", 0.6293, 0.4442, 0.7424], ["O", 0.2798, 0.4808, 0.697], ["N", 0.3284, 0.6496, 0.6429], ["O", 0.039, 0.5427, 0.6896], ["O", 0.7706, 0.1297, 0.8482], ["Ga", 0.5281, 0.1837, 0.653], ["Hf", 0.1684, 0.4924, 0.6652], ["Ga", 0.3559, 0.0032, 0.9047], ["N", 0.4654, 0.3557, 0.6931], ["Ga", 0.6639, 0.3268, 0.8927], ["O", 0.7847, 0.3029, 0.9168], ["N", 0.0933, 0.4473, 0.7754], ["O", 0.7763, 0.5144, 0.6862], ["Hf", 0.3734, 0.5279, 0.9306], ["N", 0.7325, 0.2952, 0.7912], ["O", 0.0274, 0.5087, 0.9591], ["Ga", 0.6826, 0.5192, 0.6531], ["O", 0.4377, 0.2539, 0.7868], ["O", 0.8268, 0.9487, 0.7203], ["O", 0.5263, 0.0609, 0.8112], ["Hf", 0.3019, 0.8347, 0.7485], ["O", 0.1167, 0.389, 0.8365], ["O", 0.8258, 0.6508, 0.9631], ["Ga", 0.0351, 0.7931, 0.7783], ["N", 0.1566, 0.8326, 0.6404], ["Ga", 0.6317, 0.384, 0.7781], ["Ga", 0.6841, 0.2183, 0.8308], ["Hf", 0.1777, 0.1671, 0.9345], ["O", 0.4208, 0.9622, 0.8706], ["O", 0.2958, 0.3444, 0.9128], ["O", 0.2135, 0.6879, 0.8253], ["Hf", 0.7372, 0.9354, 0.838], ["O", 0.3329, 0.8243, 0.9154], ["O", 0.992, 0.46, 0.6378], ["O", 0.1231, 0.1379, 0.6849], ["O", 0.1796, 0.5282, 0.9168], ["Ga", 0.9995, 0.834, 0.6551], ["O", 0.8368, 0.681, 0.6373], ["O", 0.0862, 0.7165, 0.747], ["Hf", 0.8199, 0.1555, 0.7171], ["O", 0.3508, 0.6178, 0.8712], ["N", 0.0088, 0.828, 0.695], ["O", 0.5075, 0.5082, 0.9595], ["Ga", 0.6662, 0.5018, 0.9464], ["O", 0.9845, 0.9913, 0.6388], ["O", 0.5382, 0.6704, 0.9082], ["N", 0.6713, 0.2289, 0.6938], ["O", 0.3811, 0.0662, 0.6835], ["O", 0.1387, 0.3133, 0.959], ["O", 0.5315, 0.527, 0.6371], ["Ga", 0.0223, 0.7114, 0.8433], ["Ga", 0.6443, 0.1896, 0.9443], ["Ga", 0.3114, 0.2005, 0.6775], ["O", 0.1935, 0.0232, 0.9039], ["Ga", 0.0632, 0.2011, 0.8267], ["O", 0.6884, 0.8635, 0.9594], ["Ga", 0.8971, 0.1239, 0.8822], ["Ga", 0.6311, 0.3679, 0.7085], ["N", 0.4602, 0.0514, 0.7468]]}, "definitions": "The barrier for holes is the channel's valence edge less the insulator's, and that for electrons is the insulator's conduction edge less the channel's. By our own rule, the glass's valence edge passes over one filled level for every 20 anions, which in oxides usually puts it 0.2 to 0.7 eV under the highest, and with nitrogen can put it further. Its conduction edge passes over up to as many empty levels that are spread over fewer than ten atoms.", "run_times": ["r²SCAN and HSE06 on the channel's crystal (4 atoms): 11 s on 16 vCPUs (Intel Xeon).", "melt, quench and vibrations of the glass with PET-MAD, 6 runs (115 atoms): 919 to 2,031 s each on 4 vCPUs (AMD EPYC, Intel Xeon).", "r²SCAN relaxation of the glass in the DFT code, 6 runs (115 atoms): 330 to 796 s each on 16 vCPUs (Intel Xeon).", "levels of the glass in the DFT code, once with HSE06 and twice with dielectric-dependent PBE0, 6 runs (115 atoms): 589 to 948 s each on 16 vCPUs (Intel Xeon).", "melt and quench of the insulator on the channel with PET-MAD, 10 runs (301 atoms): 1,231 to 2,508 s each on 16 vCPUs (AMD EPYC).", "r²SCAN relaxation of the stack in the DFT code, 10 runs (391 atoms): 452 to 1,225 s each on 16 vCPUs (AMD EPYC, Intel Xeon)."]}